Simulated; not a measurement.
{"material": "amorphous SiO₂/largely crystalline HfO₂ with an oxide layer of 75% Tc and 25% Ba", "family": "dipole layers between amorphous silica and largely crystalline hafnia", "design": {"dopant": "Tc", "codopant": "Ba", "share": 25}, "added_cations_1e14_per_cm2": {"Ba": 1.81, "Tc": 5.44}, "method": "Learned potentials made this structure. NEP89 quenched the two films, and PET-MAD relaxed them, and then, with every mass set to 25 u, melted the middle of the stack at 5000 K, held it at 3200 K for 4.5 ps, cooled it to 1400 K in 9 ps and then to 100 K, and relaxed it. r²SCAN at 500 eV (PAW, Γ point, dipole correction) then relaxed it for up to 12 steps, towards 0.12 eV/Å. Atoms tagged 0 stayed where the potentials put them, and those tagged 2 moved as one body. The undoped stacks' and crystalline oxides' values were calculated beforehand in the DFT code, with the same PAW files. A threshold shift is the vacuum step of a blank, which is the same stack with a layer of HfO₂, less this stack's. In trials with Tc alone, no chain of bonds joined the silica to the hafnia in 8 of 11 cells. The shift of such a cell is that of two separate faces with the oxide between them, and not of a bonded gate stack.", "check_against_measurements": "This method missed its check: for six elements, differences between mean shifts were 0.32 V off, where 0.25 was allowed and predicting no change gives 0.44. That supports a large change's direction, and not its size. The other quantities are unchecked. No measured shift was compared for Ba. No measured shift was compared for Tc.", "limits": "There is no silicon channel, gate metal or fixed charge, and the layer was put at the interface by hand. The potentials have no explicit long-range electrostatics. PET-MAD's energies favour large dipoles more than r²SCAN's do, so it probably exaggerates differences between layers. The slab's free faces can set its gap. The melt's height is fixed by an assumed volume for each oxide, which the added thickness mostly repeats.", "note": "This is one small glass. Its step scatters from glass to glass by 0.6 to 1.2 V, depending on the layer, so only the mean of many is a prediction. A state's shares are as the DFT code divides it among the atoms, and another division would give other shares.", "zero_of_the_shifts": "The blank only adds HfO₂ to HfO₂, which should shift nothing, yet its vacuum step lies 0.26 ± 0.05 V from that of the stack with no layer, for an unknown cause. So the zero of these shifts is unsure by about that much, and those from the blank were mostly more negative than the measured ones.", "r2SCAN": {"vacuum_step_hafnia_less_silica_eV": -2.442, "slab_gap_eV": 1.13, "highest_filled_state_shares": {"O": 0.94, "Si": 0.04, "Hf": 0.0, "Tc": 0.0, "Ba": 0.02}, "lowest_empty_state_shares": {"O": 0.48, "Si": 0.0, "Hf": 0.02, "Tc": 0.49, "Ba": 0.0}, "threshold_shift_V": 0.854, "largest_force_left_eV_per_angstrom": 0.461, "dopants": {"Ba": {"effective_coordination_number": 5.42, "oxygen_bond_angstrom": 2.7, "share_of_its_oxygens_on_Si": 0.43, "share_of_its_oxygens_on_Hf": 0.07}, "Tc": {"effective_coordination_number": 3.94, "oxygen_bond_angstrom": 1.712, "share_of_its_oxygens_on_Si": 0.0, "share_of_its_oxygens_on_Hf": 0.33}}, "Si_O_Si_bridges": 47, "oxygens_on_one_Si": 2, "O_O_bonds": 0}, "structure_from_the_learned_potentials": {"cell_angstrom": [10.5, 10.5, 32.0], "elements": "O Si O O Si O O O O O O O Si Si O O Si Si O O Si O O O O O O Si Si O Si Si O Si Si Si O Si O O O Si Si O O O O O Si Si O O Si Si O O O O O O Si O O O O Si O O O O Si O O O O Hf O O Hf O O O O O O O Hf O O O O O O Hf O O O O Hf O O O Hf Hf O O Hf Hf O O O O O O O O Hf O Hf O Hf Hf O Hf O Hf O Hf O Hf Hf O Hf O O Hf O Hf Hf O O Hf O Hf O O O O O O O O O O O O O O Tc Tc O Tc Tc O O Tc O O O O O Tc O Ba Ba", "tags": "1110101000100111000001001001111110110001010111110001001000010100101100101222221122111122212121221122121111222111111212221222212121112121222112111111111111111111111111111111111", "positions_angstrom": [[2.508, 5.328, 10.376], [1.912, 8.058, 12.084], [10.249, 1.83, 11.153], [10.174, 3.996, 5.368], [6.058, 1.521, 11.982], [6.128, 1.006, 5.846], [5.728, 1.5, 10.376], [4.032, 7.667, 8.469], [0.287, 7.834, 7.684], [8.171, 8.088, 8.033], [5.35, 0.203, 12.623], [9.475, 1.37, 5.759], [5.433, 10.312, 6.74], [3.183, 4.042, 9.628], [9.849, 8.391, 9.981], [3.083, 8.929, 12.795], [9.619, 8.668, 8.434], [2.504, 10.096, 7.002], [2.319, 4.42, 5.746], [2.261, 8.677, 6.199], [0.765, 8.012, 6.139], [6.846, 7.05, 10.056], [1.303, 0.606, 6.629], [10.314, 9.224, 5.528], [8.88, 10.042, 11.664], [5.412, 8.695, 6.422], [7.575, 3.194, 5.67], [2.322, 5.169, 11.981], [3.858, 10.209, 12.032], [4.628, 3.932, 10.366], [6.886, 6.872, 11.666], [8.785, 1.066, 11.115], [10.224, 4.128, 9.956], [4.936, 7.294, 7.165], [5.131, 4.279, 11.885], [0.692, 3.108, 10.768], [6.409, 2.52, 7.972], [6.594, 1.3, 9.033], [6.242, 6.45, 7.612], [2.053, 2.856, 9.875], [8.523, 5.543, 8.592], [9.495, 8.551, 11.545], [10.264, 0.127, 6.413], [8.129, 1.149, 9.614], [1.257, 3.894, 12.135], [2.891, 0.954, 12.201], [6.415, 5.273, 11.889], [5.978, 7.721, 12.62], [9.132, 2.937, 6.076], [0.816, 5.0, 6.0], [6.099, 10.469, 8.223], [2.21, 8.006, 10.479], [6.217, 2.586, 6.347], [9.75, 4.507, 8.465], [1.84, 6.529, 12.652], [9.269, 3.171, 7.68], [0.504, 5.069, 7.598], [4.152, 6.164, 6.288], [0.719, 6.55, 5.436], [4.226, 9.575, 10.542], [3.755, 4.588, 6.519], [3.755, 4.772, 12.666], [2.544, 9.824, 8.594], [3.454, 4.271, 8.083], [0.396, 8.582, 12.357], [7.463, 6.754, 8.605], [5.466, 2.884, 12.632], [7.677, 1.684, 12.131], [3.888, 0.28, 6.599], [4.923, 3.544, 6.02], [3.304, 8.727, 9.52], [9.679, 10.195, 7.876], [6.813, 8.174, 21.968], [2.723, 2.356, 24.612], [10.498, 2.348, 24.807], [4.127, 7.597, 25.102], [2.756, 0.599, 26.563], [8.007, 0.6, 26.564], [0.05, 7.516, 20.801], [4.213, 0.809, 17.9], [10.491, 5.844, 24.811], [8.001, 4.098, 26.578], [8.514, 6.742, 20.596], [9.135, 7.596, 23.036], [1.601, 0.087, 19.058], [3.185, 5.968, 21.217], [9.374, 4.095, 25.102], [2.751, 4.096, 26.573], [0.317, 0.593, 26.622], [6.763, 4.733, 22.331], [2.715, 5.842, 24.615], [5.444, 6.465, 20.296], [7.965, 5.842, 24.617], [8.556, 5.722, 22.406], [7.974, 2.358, 24.617], [10.498, 9.342, 24.803], [0.167, 2.303, 20.032], [4.509, 7.589, 23.007], [1.465, 2.347, 26.195], [8.004, 7.595, 26.568], [5.117, 9.708, 15.847], [5.563, 7.602, 26.632], [5.043, 5.799, 22.179], [5.1, 9.405, 22.08], [9.217, 7.022, 16.123], [9.33, 3.968, 23.063], [4.127, 4.099, 25.102], [6.716, 2.35, 26.199], [5.244, 9.347, 24.81], [2.92, 2.315, 20.21], [9.326, 0.711, 23.061], [3.118, 9.079, 21.249], [1.373, 7.552, 22.607], [3.873, 4.294, 23.014], [8.078, 9.75, 20.322], [0.313, 7.596, 26.627], [6.902, 2.323, 22.507], [5.567, 0.599, 26.625], [9.379, 7.593, 25.099], [5.56, 4.098, 26.631], [1.789, 9.558, 22.602], [4.133, 0.6, 25.098], [2.752, 7.595, 26.57], [6.711, 5.848, 26.202], [5.248, 2.351, 24.809], [10.235, 2.332, 22.107], [5.241, 5.85, 24.816], [3.512, 7.54, 19.785], [2.722, 9.346, 24.614], [1.849, 5.55, 22.613], [6.881, 7.792, 19.87], [7.093, 9.151, 17.949], [1.464, 9.343, 26.195], [0.037, 5.658, 21.627], [7.974, 9.346, 24.615], [3.186, 2.322, 22.33], [0.31, 4.094, 26.628], [9.384, 0.595, 25.097], [6.714, 9.347, 26.196], [1.424, 1.04, 22.27], [7.376, 6.524, 18.131], [1.46, 5.842, 26.199], [3.867, 0.412, 22.992], [8.413, 9.48, 22.44], [3.597, 5.883, 18.335], [10.022, 5.381, 18.211], [1.883, 5.903, 16.101], [5.251, 9.016, 20.094], [1.654, 2.438, 17.648], [4.584, 6.442, 15.747], [6.859, 1.354, 18.73], [8.351, 2.346, 21.262], [1.454, 3.564, 22.346], [5.132, 2.433, 21.745], [7.534, 1.598, 15.27], [2.47, 10.428, 15.986], [8.832, 3.194, 17.091], [6.667, 0.25, 22.519], [1.603, 1.766, 19.187], [7.874, 0.036, 18.708], [7.863, 4.358, 14.794], [9.1, 6.709, 17.787], [3.827, 9.993, 16.926], [3.687, 3.862, 16.279], [9.675, 8.077, 18.702], [3.436, 5.513, 16.622], [8.484, 7.354, 12.04], [1.578, 7.439, 19.638], [9.308, 0.443, 17.95], [10.4, 9.369, 21.578], [3.563, 8.548, 17.907], [8.578, 2.937, 15.433], [10.113, 2.602, 14.667], [6.706, 7.779, 14.876], [2.192, 2.162, 14.222]]}, "structure_after_r2SCAN": {"cell_angstrom": [10.5, 10.5, 32.0], "elements": "O Si O O Si O O O O O O O Si Si O O Si Si O O Si O O O O O O Si Si O Si Si O Si Si Si O Si O O O Si Si O O O O O Si Si O O Si Si O O O O O O Si O O O O Si O O O O Si O O O O Hf O O Hf O O O O O O O Hf O O O O O O Hf O O O O Hf O O O Hf Hf O O Hf Hf O O O O O O O O Hf O Hf O Hf Hf O Hf O Hf O Hf O Hf Hf O Hf O O Hf O Hf Hf O O Hf O Hf O O O O O O O O O O O O O O Tc Tc O Tc Tc O O Tc O O O O O Tc O Ba Ba", "tags": "1110101000100111000001001001111110110001010111110001001000010100101100101222221122111122212121221122121111222111111212221222212121112121222112111111111111111111111111111111111", "positions_angstrom": [[2.499, 5.354, 10.36], [1.915, 8.098, 12.082], [10.245, 1.837, 11.149], [10.174, 3.996, 5.368], [6.049, 1.57, 11.956], [6.128, 1.006, 5.846], [5.716, 1.532, 10.366], [4.032, 7.667, 8.469], [0.287, 7.834, 7.684], [8.171, 8.088, 8.033], [5.405, 0.208, 12.611], [9.475, 1.37, 5.759], [5.433, 10.312, 6.74], [3.176, 4.059, 9.626], [9.839, 8.422, 9.991], [3.059, 9.015, 12.775], [9.619, 8.668, 8.434], [2.504, 10.096, 7.002], [2.319, 4.42, 5.746], [2.261, 8.677, 6.199], [0.765, 8.012, 6.139], [6.865, 7.032, 10.058], [1.303, 0.606, 6.629], [10.314, 9.224, 5.528], [8.874, 10.062, 11.719], [5.412, 8.695, 6.422], [7.575, 3.194, 5.67], [2.305, 5.204, 11.959], [3.888, 10.232, 11.984], [4.62, 3.96, 10.372], [6.84, 6.918, 11.671], [8.786, 1.079, 11.12], [10.212, 4.139, 9.962], [4.936, 7.294, 7.165], [5.113, 4.32, 11.889], [0.682, 3.126, 10.77], [6.409, 2.52, 7.972], [6.594, 1.3, 9.033], [6.242, 6.45, 7.612], [2.047, 2.877, 9.886], [8.523, 5.543, 8.592], [9.492, 8.566, 11.547], [10.264, 0.127, 6.413], [8.119, 1.13, 9.628], [1.232, 3.937, 12.13], [3.019, 1.046, 12.123], [6.37, 5.335, 11.937], [5.915, 7.868, 12.491], [9.132, 2.937, 6.076], [0.816, 5.0, 6.0], [6.099, 10.469, 8.223], [2.215, 8.033, 10.482], [6.217, 2.586, 6.347], [9.75, 4.507, 8.465], [1.868, 6.57, 12.645], [9.269, 3.171, 7.68], [0.504, 5.069, 7.598], [4.152, 6.164, 6.288], [0.719, 6.55, 5.436], [4.259, 9.574, 10.519], [3.755, 4.588, 6.519], [3.723, 4.779, 12.655], [2.544, 9.824, 8.594], [3.454, 4.271, 8.083], [0.387, 8.585, 12.36], [7.463, 6.754, 8.605], [5.461, 2.917, 12.634], [7.668, 1.696, 12.134], [3.888, 0.28, 6.599], [4.923, 3.544, 6.02], [3.314, 8.73, 9.509], [9.679, 10.195, 7.876], [6.875, 8.0, 21.626], [2.788, 2.163, 24.256], [10.562, 2.155, 24.45], [4.192, 7.405, 24.746], [2.82, 0.406, 26.207], [8.072, 0.407, 26.207], [0.098, 7.329, 20.395], [4.042, 0.952, 17.75], [10.556, 5.652, 24.455], [8.066, 3.906, 26.221], [8.572, 6.576, 20.259], [9.209, 7.405, 22.687], [1.604, 0.197, 18.709], [3.258, 5.786, 20.853], [9.439, 3.902, 24.746], [2.816, 3.904, 26.216], [0.381, 0.4, 26.265], [6.835, 4.545, 21.978], [2.779, 5.649, 24.259], [5.533, 6.284, 19.965], [8.029, 5.65, 24.26], [8.633, 5.542, 22.039], [8.039, 2.166, 24.26], [10.563, 9.15, 24.447], [0.256, 2.418, 19.7], [4.577, 7.399, 22.651], [1.53, 2.154, 25.838], [8.069, 7.403, 26.211], [4.904, 9.954, 15.638], [5.627, 7.41, 26.276], [5.111, 5.611, 21.817], [5.179, 9.228, 21.721], [9.036, 7.426, 15.586], [9.38, 3.774, 22.706], [4.192, 3.906, 24.745], [6.781, 2.158, 25.843], [5.308, 9.154, 24.454], [2.989, 2.38, 19.9], [9.418, 0.51, 22.712], [3.186, 8.916, 20.902], [1.433, 7.378, 22.236], [3.948, 4.107, 22.663], [8.105, 9.557, 19.959], [0.377, 7.403, 26.271], [6.98, 2.149, 22.15], [5.632, 0.406, 26.268], [9.444, 7.401, 24.743], [5.625, 3.906, 26.274], [1.844, 9.378, 22.23], [4.198, 0.408, 24.742], [2.817, 7.403, 26.213], [6.776, 5.655, 25.846], [5.313, 2.158, 24.453], [10.31, 2.157, 21.754], [5.305, 5.658, 24.46], [3.567, 7.38, 19.423], [2.786, 9.153, 24.258], [1.912, 5.383, 22.246], [6.949, 7.584, 19.502], [7.172, 9.062, 17.508], [1.529, 9.15, 25.838], [0.108, 5.476, 21.251], [8.038, 9.153, 24.258], [3.257, 2.149, 21.983], [0.375, 3.902, 26.272], [9.449, 0.402, 24.74], [6.779, 9.155, 25.84], [1.494, 0.869, 21.844], [7.465, 6.41, 17.741], [1.525, 5.65, 25.842], [3.922, 0.23, 22.647], [8.483, 9.291, 22.071], [3.891, 6.037, 17.82], [10.05, 5.385, 17.163], [2.432, 6.715, 15.527], [5.345, 8.836, 19.736], [1.748, 2.613, 17.333], [5.192, 6.789, 15.44], [6.975, 1.234, 18.404], [8.429, 2.112, 20.906], [1.506, 3.394, 22.072], [5.203, 2.228, 21.407], [7.805, 0.958, 15.258], [2.251, 10.53, 15.866], [9.064, 2.807, 16.916], [6.743, 0.07, 22.185], [1.679, 1.872, 18.841], [7.94, -0.119, 18.358], [7.918, 3.729, 14.636], [9.093, 6.76, 17.153], [3.643, 10.135, 16.763], [3.806, 4.329, 15.539], [9.74, 7.897, 18.318], [3.839, 5.96, 16.054], [8.44, 7.422, 12.067], [1.639, 7.211, 19.262], [9.441, 0.278, 17.74], [10.463, 9.18, 21.189], [3.467, 8.665, 17.698], [8.746, 2.424, 15.304], [10.258, 2.188, 14.481], [6.975, 9.048, 14.305], [2.355, 2.27, 14.138]]}, "run_times": ["melt and quench of 2 cells with the learned potential PET-MAD, 64 runs (175 atoms): 2,248 to 10,662 s each on 4 vCPUs (AMD EPYC, Intel Xeon).", "r²SCAN relaxation, 127 runs (175 atoms): 218 to 2,602 s each on 16 vCPUs (AMD EPYC, Intel Xeon).", "HSE06 single point, 2 runs (175 atoms): 895 to 1,028 s each on 16 vCPUs (AMD EPYC)."]}